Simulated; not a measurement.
{"formula": "PdPtCuSn", "space_group": "F-43m", "property": "relaxed structure and formation energy", "method": {"name": "r²SCAN", "program": "our DFT code", "known_error": "On alloys and other crystals with few anions or none in our tests, it missed measured formation enthalpies by 0.05 eV per atom and volumes by 1.5% on average. Its competing phases and elements may have used any of our builds. Put on one zero, their energies agreed within 0.13 meV per atom in nine of ten, but about one magnetic run in fifty ended in another state."}, "notes": ["A learned potential took the relaxation's first steps, and DFT finished it. No distortion of lower symmetry was looked for, except any that an order of spins or orbitals brings, so the crystal may be unstable against one.", "The values with spin–orbit coupling rest on a further run, with no atom moved. All the others leave it out. In our tests on six compounds, our DFT code and VASP differed by 0.01 eV per atom on average in the coupling's effect on the formation energy.", "The hull is built from a list of measured and predicted phases of these elements, in the same method. Most of those were relaxed by a learned potential and then loosely by DFT, which in a few left the potential's cell as it was.", "In our tests the cohesive energies of 22 transition metals missed by 0.4 eV per atom on average, and a compound carries its elements' errors in proportion.", "The states at the Fermi level are averaged over about 0.1 eV.", "The formation energy is relative to fcc Pd (ferromagnetic in r²SCAN, unlike the real metal; the moments lower that metal by about 10 meV per Pd atom), fcc Pt, fcc Cu and grey Sn.", "Our list of phases has no other structure of this formula, so none was compared.", "r²SCAN puts grey tin, the reference for Sn, about 0.1 eV per atom too far below white tin, the metal (against the real difference in Mehl et al., arXiv:2010.07168). So a metal's formation energy can be about 0.1 eV too high for each Sn atom, as our fit to measured intermetallics also finds, with a wide scatter. That changes its energy above the hull only where elemental Sn is a competing phase."], "caution": "Some of these results are doubtful; see the notes after them.", "structure": {"cell": {"a": 6.284}, "sites": [["Pd", "4a", 0, 0, 0], ["Pt", "4b", 0.5, 0.5, 0.5], ["Cu", "4c", 0.25, 0.25, 0.25], ["Sn", "4d", 0.75, 0.75, 0.75]], "relaxed_in": "r²SCAN", "before_relaxation": {"source": "a calculated one from the Alexandria database", "space_group": "F-43m", "cell": {"a": 6.351}, "sites": [["Pd", "4a", 0, 0, 0], ["Pt", "4b", 0.5, 0.5, 0.5], ["Cu", "4c", 0.25, 0.25, 0.25], ["Sn", "4d", 0.75, 0.75, 0.75]]}}, "values": {"formation_energy_eV_per_atom": -0.368, "energy_above_hull_meV_per_atom": 54, "cohesive_energy_eV_per_atom": 4.6, "band_gap_eV": 0.0, "states_at_fermi_level_per_eV_per_atom": 0.37, "unenhanced_sommerfeld_coefficient_mJ_per_K2_per_mol_of_atoms": 0.88, "density_g_per_cm3": 12.95, "volume_Å3_per_atom": 15.51, "magnetic_order": "none", "formation_energy_with_spin_orbit_eV_per_atom": -0.345, "band_gap_with_spin_orbit_eV": 0.0, "states_at_fermi_level_with_spin_orbit_per_eV_per_atom": 0.38, "dimensions_of_bonding": 3, "is_polar": false, "nearest_neighbours_Å": {"Pd–Cu": 2.72, "Pd–Sn": 2.72, "Pt–Cu": 2.72}, "neighbours": {"Pd": "4 Cu at 2.72 Å, 4 Sn at 2.72 Å and 6 Pt at 3.14 Å", "Pt": "4 Cu at 2.72 Å, 4 Sn at 2.72 Å and 6 Pd at 3.14 Å", "Cu": "4 Pd at 2.72 Å, 4 Pt at 2.72 Å and 6 Sn at 3.14 Å", "Sn": "4 Pd at 2.72 Å, 4 Pt at 2.72 Å and 6 Cu at 3.14 Å"}, "lowest_mixture_of_other_formulas": [{"formula": "PtCu3", "space_group": "Pm-3m", "share_of_atoms": 0.333, "formation_energy_eV_per_atom": -0.158, "structure_is_from": "the Materials Project"}, {"formula": "Pd3Sn", "space_group": "Pm-3m", "share_of_atoms": 0.333, "formation_energy_eV_per_atom": -0.5, "structure_is_from": "the Materials Project"}, {"formula": "PtSn", "space_group": "P6_3/mmc", "share_of_atoms": 0.333, "formation_energy_eV_per_atom": -0.607, "structure_is_from": "the Materials Project"}], "energy_above_that_mixture_meV_per_atom": 54}, "notes_on_the_results": {"notes": ["In a separate calculation of its elastic constants at 0 K, a strain lowered the structure's energy, so it came out mechanically unstable. These values are for it undistorted.", "No lower state came from starting with parallel or opposed spins."]}, "run_times": {"relaxation_and_ground_state": ["The learned potential PET-MAD, first guess at the structure, which DFT may not use (4 atoms): 17 s on 4 vCPUs (Intel Xeon).", "Our DFT code, r²SCAN single point, 7 runs: from 5 s (4 atoms, 8×8×8 k-mesh, light settings) to 29 s (8 atoms, 256 k-points, spin-polarised, light settings) on 4 vCPUs, summing to 89 s.", "Our DFT code, r²SCAN relaxation, 2 runs (4 atoms): 13 s (9×9×9 k-mesh, 5 steps) and 16 s (15×15×15 k-mesh, 4 steps) on 4 vCPUs (Intel Xeon).", "Our DFT code, r²SCAN single point with band energies (4 atoms, 9×9×9 k-mesh, bands at 132 k-points): 13 s on 4 vCPUs (Intel Xeon).", "Our DFT code, r²SCAN single point with density of states (4 atoms, 13×13×13 k-mesh): 14 s on 4 vCPUs (Intel Xeon).", "Our DFT code, r²SCAN+SOC single point with density of states (4 atoms, 13×13×13 k-mesh): 18 s on 16 vCPUs (Intel Xeon).", "Together these used 16 vCPU-minutes."]}}